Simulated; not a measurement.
{"formula": "UNpFeIr", "space_group": "F-43m", "property": "Bader charges", "method": {"name": "r²SCAN, with Bader's analysis of the density", "program": "our DFT code", "known_error": "In our tests on over 100 crystals, our DFT code's and VASP's mean charges of an element differed by 0.01 e in the median, and by about 0.3 e at most, in perchlorates, where our DFT code's match a calculation with all the electrons."}, "notes": ["A Bader charge is not an oxidation state: in a salt it's usually smaller, and in an alloy it also counts how the atoms share the space.", "Our own script averages the atoms' charges, and gives any maximum of the density on a bond between two like atoms of a non-metal or metalloid to those atoms.", "Electrons between the atoms, as in an electride, count as an atom's unless the density has a maximum there.", "The values leave out spin–orbit coupling.", "The remaining notes are on the crystal's structure and ground state.", "r²SCAN puts the magnetic metals Cr, Fe and Co too low in energy beside many of their compounds, so one that has been made can seem unstable, most of all where that element is among its competing phases.", "A partly filled 5f shell has several states in r²SCAN, and a calculation can end in one that is up to 0.1 eV per atom above the lowest, with another gap and another ranking of the magnetic orders. In our tests, r²SCAN's volumes for metals with moments on uranium, plutonium or americium ran from 6% too small to 15% too large.", "The ground state's moments on uranium and neptunium are the spins alone, without the orbital moments that spin–orbit coupling brings. The real moments on uranium and neptunium, and their order, may be quite different, and in many such metals they vanish.", "DFT can miss strong correlation in the 5f bands of uranium and neptunium, so the real states at the Fermi level may be quite different.", "r²SCAN can give a metal moments that are too large, or that the real one lacks, and can choose the wrong order."], "structure": {"cell": {"a": 6.468}, "sites": [["U", "4a", 0, 0, 0], ["Np", "4c", 0.25, 0.25, 0.25], ["Fe", "4b", 0.5, 0.5, 0.5], ["Ir", "4d", 0.75, 0.75, 0.75]], "relaxed_in": "r²SCAN", "starting_structure": "a calculated one from the Alexandria database"}, "values": {"mean_charges_e": {"U": 0.83, "Np": 0.47, "Fe": 0.09, "Ir": -1.39}, "mean_basin_volumes_Å3": {"U": 17.5, "Np": 18.3, "Fe": 12.1, "Ir": 19.7}}, "ground_state": {"method": "r²SCAN", "program": "our DFT code", "energy_above_hull_meV_per_atom": 10, "magnetic_order": "ferrimagnetic"}, "notes_on_the_results": {"notes": ["The remaining notes are on the crystal's structure and ground state.", "Spin–orbit coupling takes the ground state's density of states at the Fermi level from 0.49 to 0.60 per eV per atom."]}, "run_times": {"this_property": ["Our DFT code, r²SCAN single point with Bader charges (4 atoms, 15×15×15 k-mesh, spin-polarised): 1.8 min on 4 vCPUs (Intel Xeon)."]}}